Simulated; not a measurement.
{"film": "amorphous Ga–Zn oxide (Ga:Zn = 1:1)", "defect": "an oxygen vacancy", "method": "Plane-wave PAW DFT in VASP 6.6.1, with the potentials In_d, Ga_d_GW, Zn, O and H, at 450 eV, in a periodic amorphous cell of about 72 metal atoms, made self-consistent at the one k-point (¼, ¼, ¼). Each run begins with a rough one in PBEsol, which in a charged cell gives a BRMIX warning, as it starts from neutral atoms. Every run is a single point at a structure that r²SCAN relaxed in our DFT code, in a cell that a learned potential had quenched. A defect's structure is a minimum from a search about one site. It needn't be the lowest there, nor its charge the stable one. The cell has one defect for about 100 O, and a uniform background cancels any charge. Its O are matched to the perfect film's by the least movement, which also names any vacant site, and a distance from the defect is from the nearest of that site and its H. r²SCAN and LAK are meta-GGAs, and HSE06 is a screened hybrid. A shift is a core electron's binding energy, as XPS sees it, less its element's mean in the perfect cell. An initial-state shift has no hole, and is that of the depth of r²SCAN's 1s level, for the metals too. A shift with the hole comes from the cost in total energy of taking an electron from one atom's O 1s, In 3d, Ga 2p or Zn 2p shell and out of the cell, while the valence electrons relax, without spin, and the atoms and the other core electrons are held. That cost less the 1s level's depth is set against its mean over eight O, or two atoms of that metal, drawn at random from the perfect cell, and the difference is added to the initial-state shift. A defect's cell is aligned with the perfect one on the levels of the half of the atoms that lie furthest from the defect. The atoms described are any hydroxyl's O, the nearest metal to any H on metal and, where electrons are trapped, the nearby metal or pair of metals whose spheres gain most s electrons in r²SCAN. Beside an H, those must also match the metals that hold the electrons in our DFT code. If that leaves no O or no metal, the most changed one is added, which is that within 4 Å whose 1s level the defect moves most, up or down. In, Ga and Zn count as bonded to O within 2.65, 2.35 and 2.5 Å, and to H within 2.45, 2.2 and 2.25, and H to O within 1.3.", "film's_making": "The film is modelled by 8 cubic, periodic and stoichiometric cells of 162 atoms, with no surface and no hydrogen of their own. A learned potential cooled each from a melt, at 10 K/ps from 1,900 to 700 K, at no pressure. r²SCAN relaxed the cells to zero pressure, though a cube keeps a shear stress of about 1 GPa, and aged them: it put a vacancy (neutral, and +2) or a proton at each O, or a hydride beside each metal atom, relaxed, undid that and relaxed again, and kept any form that was over 0.04 eV lower with no O–O or metal–metal bond. A wider search can still find lower ones. A sputtered or ALD film isn't made so, and its structure may differ.", "known_errors": "An initial-state shift can have the wrong sign beside a defect: in our first 450 or so defects, r²SCAN's hole added 0.4 to 1.0 eV at a hydroxyl, and took 0.3 to 1.0 eV from a metal with trapped electrons, 0.2 ± 0.1 from a hydride's metal and 0.1 ± 0.2 from an O beside a vacancy. Beside a charged defect that was alone, with no free carriers, the shifts would be roughly 0.2 eV higher for each positive charge and lower for each negative one, which can be 100% of them, and that isn't added. The few drawn atoms leave the zero of the shifts with a hole unsure by about 0.04 eV, or 8% of a shift of 0.5 eV. In five defects' cells, a cutoff of 600 eV or four k-points moved r²SCAN's shifts by at most 0.01 eV, or 2% of their mean size. Between gases, such shifts were within about 5% of those of PySCF with all electrons, though each metal had only two or three gases. No larger cell was tried, and no second code has repeated a film.", "lab_check": "Against hydroxyls' measured O 1s shifts in eight crystalline hydroxides and oxyhydroxides, r²SCAN's were 14% (0.16 eV) off on average, mostly too small, which passes our bar of 25%. LAK's and HSE06's were 12% off. In amorphous InGaZnO₄, ZnGa₂O₄ and ZnAl₂O₄, seven separations of O 1s from a metal's line, less the same in that metal's own oxide, were 92% (0.23 eV) off in r²SCAN, which misses that bar, though the sources themselves scatter by 0.1 to 0.3 eV. The shifts of metal–metal bonds in GaSe and InSe had the right sign and were 33% too small, but are too few for a test. No shift at a vacancy or a hydride was checked.", "series": "XPS shifts: oxygen vacancies in amorphous Ga–Zn oxide (Ga:Zn = 1:1)", "cell": {"name": "cell 6, site 135", "atoms_with_no_defect": "Ga36 Zn36 O90", "side_Å": 12.66, "film's_density_g/cm³": 5.17}, "charge": "+2", "metals_about_the_vacant_site_in_the_perfect_film": "GaZn3", "atoms_within_4_Å_of_the_defect_or_described_below,_by_their_numbers_in_this_cell,_xyz_in_Å": "the vacant site: 0.00 0.00 0.00; Ga 24: 0.56 1.05 1.76; Zn 38: 0.32 -1.98 0.87; Zn 46: -1.79 1.11 -1.01; O 116: 0.02 -0.68 2.25; O 118: 1.32 2.01 0.37; Zn 68: 1.14 -0.26 -2.14; O 144: -0.68 0.38 -2.40; O 113: -0.84 2.08 2.28; O 72: 2.21 -2.27 0.84; O 91: -0.98 2.84 -1.42; O 95: 1.61 -2.20 -2.00; O 134: 2.79 0.54 -2.03; O 83: -3.27 -1.19 0.38; O 97: -0.74 -3.42 0.38; O 148: 2.21 0.92 2.60; O 122: -1.82 -2.31 -2.18; Zn 52: 0.56 3.59 -0.56; O 127: -3.27 1.81 -0.16; Ga 11: -0.58 2.19 -3.09; Ga 0: 3.09 2.15 1.09; Zn 43: -2.66 2.40 1.61; O 143: 3.88 0.50 0.73", "atoms": [{"line": "O 1s of atom 116", "is": "the most changed O within 4 Å", "neighbours_(and_how_many_O_each_metal_has)": "Ga at 1.88 Å (4 O), Ga at 1.91 Å (4 O), Zn at 1.91 Å (3 O)", "from_the_defect_Å": 2.35, "in_the_perfect_film": "Ga at 1.80 Å (4 O), Zn at 1.98 Å (4 O), Ga at 2.02 Å (5 O)", "moved_from_there_Å": 0.29, "initial-state_shift_in_r²SCAN_eV": 0.83, "of_which_the_change_from_the_perfect_film_eV": 1.35, "shift_with_the_hole_eV": {"r²SCAN": 0.75, "LAK": 0.77, "HSE06": 0.83}}, {"line": "Zn 2p of atom 46", "is": "the most changed metal within 4 Å", "neighbours": "O at 1.85, 1.92 and 1.95 Å; nearest metal Ga at 2.64 Å", "from_the_defect_Å": 2.34, "in_the_perfect_film": "O at 1.93, 1.95, 2.01 and 2.03 Å; nearest metal Ga at 2.74 Å", "moved_from_there_Å": 0.43, "initial-state_shift_in_r²SCAN_eV": 1.64, "of_which_the_change_from_the_perfect_film_eV": 1.34, "shift_with_the_hole_eV": {"r²SCAN": 1.33, "LAK": 1.31, "HSE06": 1.42}}], "other_atoms_within_4_Å": {"columns": "the atom (and its neighbours), its distance from the defect in Å, its initial-state shift in r²SCAN, and the change in that from the perfect film, in eV", "rows": ["Ga 24 (4 O, was 5 O) 2.12 0.49 0.78", "Zn 38 (3 O, was 4 O) 2.19 1.24 1.26", "O 118 (Ga2Zn) 2.44 0.14 0.88", "Zn 68 (4 O) 2.44 1.17 1.03", "O 144 (GaZn3) 2.52 1.32 1.23", "O 113 (Ga2Zn) 3.20 0.43 0.46", "O 72 (GaZn3) 3.28 0.41 0.35", "O 91 (GaZn2) 3.32 -0.36 0.34", "O 95 (Ga2Zn) 3.38 0.68 0.34", "O 134 (GaZn2) 3.50 -0.24 0.25", "O 83 (Ga2Zn) 3.50 0.28 0.10", "O 97 (GaZn2) 3.52 0.17 0.23", "O 148 (Ga3Zn) 3.53 0.07 0.23", "O 122 (GaZn2) 3.66 0.03 0.13", "Zn 52 (4 O) 3.67 -0.05 0.37", "O 127 (Zn4) 3.75 0.81 0.37", "Ga 11 (4 O) 3.84 0.22 0.50", "Ga 0 (5 O) 3.92 -0.04 0.30", "Zn 43 (4 O) 3.92 -0.06 0.16", "O 143 (Ga2Zn) 3.98 -0.43 0.09"]}, "initial-state_shifts_in_r²SCAN_of_the_cell's_89_O": {"mean_change_from_the_perfect_film_of_the_14_within_4_Å_eV": 0.45, "greatest_eV": {"here": 1.32, "at_the_same_sites_in_the_perfect_film": 1.06}, "number_over_+0.8_eV": {"here": 6, "at_the_same_sites_in_the_perfect_film": 1}}, "rough_addition_to_the_shifts_beside_the_defect_if_it_were_alone,_with_no_background_or_free_carriers,_as_a_point_charge_in_the_film's_calculated_static_permittivity_eV": 0.49, "mean_seconds_for_one_hole_on_16_vCPUs,_with_the_last_two_starting_from_r²SCAN's_orbitals": {"the start in PBEsol": 297, "r²SCAN": 362, "LAK": 390, "HSE06": 3162}, "run_times": ["r²SCAN ground state, with core levels and field gradients, in VASP, 2 runs (161 to 162 atoms): 529 to 610 s each on 16 vCPUs (AMD EPYC).", "single points with a core hole in r²SCAN, then LAK, then HSE06, in VASP, 2 runs (161 atoms): 2,989 to 5,436 s each on 16 vCPUs (AMD EPYC, Intel Xeon).", "LAK ground state, with core levels and field gradients, in VASP (161 atoms): 571 s on 16 vCPUs (Intel Xeon).", "HSE06 ground state, with core levels and field gradients, in VASP (161 atoms): 3,257 s on 16 vCPUs (Intel Xeon)."]}